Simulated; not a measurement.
{"formula": "TlSbS2", "space_group": "P-1", "property": "relaxed structure and ground state", "method": {"name": "rVV10", "program": "VASP 6.6.1", "in_general": "The crystal is relaxed with density functional theory in VASP, a plane-wave PAW code, using rVV10, a nonlocal van der Waals functional, with spin. DFT starts from a learned potential's guess (PET-MAD or PET-OMat) where that lies near the starting structure, and from the starting structure too where the guess goes far. A few collinear magnetic orders are tried wherever a moment survives, and the relaxation keeps the starting symmetry unless such an order lowers it. All this is at 0 K, for perfectly ordered crystals, without zero-point energy, spin–orbit coupling or a Hubbard U. VASP gives the energies, forces and stresses, and our own optimiser moves the atoms and the cell, with the stress corrected for the finite cutoff.", "caveats": ["Spin–orbit coupling, which is left out, may narrow this gap. In our tests on 202 insulators with thallium, pooled over methods from PBE and r²SCAN to hybrids and G₀W₀, it took 0.15 eV off the gap in the median, and up to 1.0."]}, "structure": {"cell": {"a": 6.188, "b": 6.677, "c": 11.957, "alpha": 104.85, "beta": 96.27, "gamma": 107.02}, "sites": [["Tl", "2i", 0.0782, 0.3015, 0.1739], ["Tl", "2i", 0.3854, 0.7157, 0.5716], ["Sb", "2i", 0.1265, 0.2206, 0.6681], ["Sb", "2i", 0.4324, 0.7844, 0.0803], ["S", "2i", 0.0822, 0.1781, 0.4056], ["S", "2i", 0.1653, 0.2393, 0.894], ["S", "2i", 0.4741, 0.8082, 0.8576], ["S", "2i", 0.4663, 0.7828, 0.322]], "relaxed_in": "rVV10", "starting_structure": "a measured one from the Crystallography Open Database", "before_relaxation": {"space_group": "P-1", "cell": {"a": 6.123, "b": 6.293, "c": 11.838, "alpha": 101.34, "beta": 98.39, "gamma": 103.21}, "sites": [["Tl", "2i", 0.0616, 0.3084, 0.1619], ["Tl", "2i", 0.3944, 0.7154, 0.582], ["Sb", "2i", 0.0961, 0.2163, 0.6583], ["Sb", "2i", 0.4641, 0.7844, 0.093], ["S", "2i", 0.088, 0.18, 0.4044], ["S", "2i", 0.132, 0.221, 0.8806], ["S", "2i", 0.485, 0.811, 0.8603], ["S", "2i", 0.499, 0.778, 0.3231]]}}, "values": {"volume_Å3_per_atom": 27.96, "density_g_per_cm3": 5.79, "formation_energy_eV_per_atom": -0.385, "band_gap_eV": 1.04, "least_direct_gap_eV": 1.04, "magnetic_order": "none"}, "measured": ["Measured at an unlisted temperature: a = 6.123 Å, b = 6.293 Å, c = 11.838 Å, α = 101.34°, β = 98.39° and γ = 103.21° (Rey et al., Acta Crystallographica C, 1983; COD 9007704). The relaxed volume is 4.9% larger. In the measured cell, the relaxed fractional coordinates put every atom within 0.23 Å of its measured place."], "notes_on_the_results": {"notes": ["Relaxed TlSbS₂: space group P-1, 16 atoms in the primitive cell, 27.96 Å³ per atom, 5.79 g/cm³", "Neighbours: Tl1 has 6 S at 3.09 to 3.39 Å [1 more S at 4.01 Å]. Tl2 has 6 S at 3.07 to 3.45 Å and 1 Tl at 3.69 Å. Sb1 has 4 S (3 at 2.46 to 2.65 and 1 at 3.05 Å) [SbS₄, with angles of 83 to 177°]. Sb2 has 4 S at 2.50 to 2.88 Å [SbS₄, all to one side, with angles of 84 to 171°]. S1 has 2 Sb at 2.46 and 3.05 Å and 4 Tl at 3.09 to 3.45 Å. S2 has 2 Sb at 2.53 and 2.65 Å (96° apart) and 2 Tl at 3.32 and 3.39 Å. S3 has 2 Sb at 2.50 and 2.74 Å (93° apart) and 3 Tl (1 at 3.10, 1 at 3.24 and 1 at 3.27 Å). S4 has 2 Sb at 2.52 and 2.88 Å and 3 Tl (1 at 3.07, 1 at 3.20 and 1 at 3.30 Å). The shortest Tl–Sb distance is 3.75 Å and Sb–Sb 3.80 Å.", "DFT ends in this structure both from the starting structure and from a learned potential's guess.", "Formation energy: −0.385 eV per atom, from hcp Tl (space group P6_3/mmc), rhombohedral Sb (space group R-3m) and orthorhombic S₈ (space group Fddd).", "Magnetism: no moments survive from a start with parallel spins.", "Band gap (rVV10): 1.04 eV, direct, at the zone-boundary point k = (0.5, 0, 0). Spin–orbit coupling, which is left out, may narrow this gap. In our tests on 202 insulators with thallium, pooled over methods from PBE and r²SCAN to hybrids and G₀W₀, it took 0.15 eV off the gap in the median, and up to 1.0. Here k is in the reciprocal axes of the conventional cell."]}, "run_times": {"this_calculation": ["VASP, rVV10 single point, 2 runs (16 atoms, 18 k-points, spin-polarised, light settings): 2.1 to 2.3 min each on 32 vCPUs.", "The learned potential PET-OMat, finite-difference Hessian to precondition DFT's relaxation, 5 runs (16 atoms): 11 to 14 s each on 4 vCPUs (AMD EPYC), summing to 62 s.", "VASP, rVV10 relaxation, 5 runs (16 atoms): from 2.8 min (8 k-points, 3 steps) to 12 min (18 k-points, 11 steps) on 32 vCPUs, summing to 37 min.", "VASP, rVV10 single point with band energies (16 atoms, 24 k-points, bands at 152 k-points): 8.9 min on 32 vCPUs (Intel Xeon).", "Together these used 27 vCPU-hours."]}}